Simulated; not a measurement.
{"title": "A matched pair for the selective deposition of Ru: Ru(EtCp)₂, with imidazole as the inhibitor, on TiN(100) and on Si₃N₄", "precursor": "Ru(EtCp)₂ [bis(ethylcyclopentadienyl)ruthenium]", "inhibitor": "imidazole", "series": ["Selective deposition: Ru(EtCp)₂ [bis(ethylcyclopentadienyl)ruthenium], after each inhibitor, on two surfaces. The first is bare TiN(100), and the second is amorphous Si₃N₄ with 4.3 NH₂ and 4.3 NH per nm²"], "method": "Plane-wave PAW DFT, on periodic slabs. Learned potentials quenched any glass and proposed the poses and paths, and r²SCAN+rVV10 refined the lowest, so it gives the structures, bond lengths and charges. The other functionals' energies are single points on those structures, with hybrids only where the slab has a gap. A lower pose or path may exist, and only a few sorts of first reaction were searched. On a layer those were up to three sorts at what is left of the surface, and one attack on the inhibitor.", "known_errors": "Such calculations failed our test of whether they predict a measured selectivity. A kinetic rule, which we fixed beforehand, turned their energies into a call of growth on one surface, on the other, or with no selectivity. It was right for 22 of 50 published cases (44%), where always saying “no selectivity” is right for 25. Of the 25 selective cases it got 6 and had 3 backwards, and it called 9 of the other 25 selective. Where all the functionals agreed it was right for 19 of 38. On 24 further cases it got 11, as does that same guess. This tests the slabs, the energies and that rule together, and says nothing of any one energy's accuracy. The simpler comparisons of rates that are given here weren't tested themselves, and neither they nor the methods' agreement should be read as a forecast of whether or where a film grows. Each surface is one small, ideal patch, which is taken to stay as it is. A rate is that of the most reactive site that was found, however scarce, so a face with few such sites can seem as reactive as one with many. Steps, grain boundaries, dirt, later reactions, the precursor's decomposition in the gas and the growth of nuclei are left out, so a ratio of first steps' rates isn't a film's selectivity. This method's transition states missed our check against measurements: r²SCAN+rVV10 put 18 of 19, mostly of small molecules on silicon and metals, lower against the gas than experiments do, and was off by 0.38 eV on average (76% of their mean size, or 3.7 decades in a rate at 250 °C), and rev-vdW-DF2 by 0.30 eV (59%). A second check judged r²SCAN+rVV10's mean errors by pass marks that we fixed beforehand. Its measurements are mostly of small molecules, and its desorptions mostly of weakly bound ones, near 200 K. The 55 free-energy barriers to desorption from metals were 22% off, mostly too high, which passes, but is no better than guessing one value for all (rev-vdW-DF2 was 30% off, mostly too low, and misses). Without Au and Ag r²SCAN+rVV10's error is 32%, which would miss. The 31 on bare oxides and graphite were 18% off, which passes (rev-vdW-DF2 was 29% off, and misses). The 20 prefactors of desorption were 1.5 decades off, mostly too high, which only just passes, but is no better than guessing one value for all. The 16 free-energy barriers to a first reaction on metals were 26% off, mostly too low, which misses (rev-vdW-DF2 was 26% off, mostly too low, and misses). The 14 free-energy barriers to a layer's decomposition on metals were 51% off, mostly too high, which misses, and is no better than guessing one value for all (rev-vdW-DF2 was 50% off, and misses). The worst was four times too high, in a perfect layer that left its fragments no free site, and 3 more layers gave no value. The 10 chances that a precursor reacts at a collision were 4.2 decades off, too high in 8, which misses, and is no better than guessing one value for all (rev-vdW-DF2 was 4.0 decades off, too high in 8, and misses). About half of those references are our estimates from the dose that saturates a face, whereas the calculation is for its best site. The 12 chances that H₂ or CH₄ reacts at a collision with a metal were 1.6 decades off, too high in 12, which passes (rev-vdW-DF2 was 1.0 decades off, too high in 10, and passes). The 43 full layers' densities were 27% off, which misses. On metals the outcome was right for 42 of 43 molecules that react on heating, and 18 of 27 that leave whole, which misses. Another 5 of its slowest cases hadn't ended. No rate was checked for a precursor of Mo, Ru or Hf, on a native oxide, or for any precursor on a layer. The Si₃N₄ slab isn't in its lowest form. The values here count from the slab as it was prepared, unless they say otherwise.", "definitions": "Energies are electronic ones, in eV, with no zero-point term. A binding energy, a top and a reaction energy count from the surface and the molecule apart, and are negative where they lie lower. A reaction's top is its highest saddle, or what stands in for one, and its products may lie higher still. Its barrier is that top above the whole molecule's bound state, as it's given. No barrier was searched between that state and the gas or a path's start, so the desorption barrier is taken as the binding's size. A reaction's values are those of the site where its path was followed, and its product may lie lower at another. A table of the fastest reaction's rates takes each method's own fastest at each temperature. But on a layer each reaction's way in from the gas was followed too, and gives the top where it's the harder step. A star marks what is bound to the surface, and ·H a molecule or ligand that has taken up a hydrogen.", "rates": {"about": "Rates are by transition-state theory, from each named method's energies on r²SCAN+rVV10's structures, with a value for each temperature. The spread is the range of the methods' logarithms. rev-vdW-DF2 and optB88-vdW are close kin, so their agreement shows little. Gases are ideal, with their translation, rigid rotation, symmetry number and spin. Calculated vibrations are r²SCAN+rVV10's harmonic ones, of the whole molecule and of the surface's light atoms that it engages. A small imaginary one counts as real, and any under 50 cm⁻¹ is raised to that. Estimated vibrations come from a rule of ours, which turns a gas's rigid motions into soft vibrations and is fitted to calculated ones, so their prefactors are only typical ones. On 919 calculated states, most of them outside that fit, it misses the free energy's thermal part by 12% on average (about 13-fold in a rate at 280 °C), and by far more with bulky ligands, so it's shifted to match a like calculated state where there is one. For a bulky precursor that is bonded or reacting on an insulator's layer, that shift instead comes from fits of ours to how tightly its structure is held, made on about 4,000 calculated states. With each face left out in turn, they miss those states' thermal part by 5% on average (about threefold in a rate at 250 °C). They're less sure in the most crowded states, and at a top that is no saddle. On a conductor's layer the same fits are used, and are less sure, since they were made on insulators. They're corrected there by half of their mean miss on the clean face, for that precursor or else for others. Every site is taken to cover 0.2 nm², to match the calculated one, to ignore its neighbours and to trap each molecule that strikes it while it's empty. Desorption follows from that by detailed balance. “At once” marks a constant over kT/h, about 10¹³ s⁻¹, where this theory fails and no spread is given. A reaction's rate is how fast an unreacted site is converted for good, if that were its only reaction. A product can fall back until its by-product leaves, or until a further step uses it up, which is assumed to take a second. Only the time that a site spends unreacted is counted, so a rate can exceed that step's. An H atom that splits off an arriving molecule on a metal is assumed not to return. The rate includes the wait for a molecule, so it can't exceed the collisions, and methods that all reach that limit may still differ on the barrier. Tunnelling, other conformers and a weakly bound molecule's free gliding are left out, so the spread isn't the whole error. These are single steps on an ideal face, and not rates of growth.", "celsius": [150, 250, 350], "pressures_Pa": {"precursor": 10, "inhibitor": 100}}, "surfaces": {"TiN(100)": {"is": "bare TiN(100)", "work_function_eV": {"r²SCAN+rVV10": 2.79}}, "Si₃N₄": {"is": "amorphous Si₃N₄ with 4.3 NH₂ and 4.3 NH per nm²", "note": "This is one patch of 1.2 nm² of one glass, whose sites differ from each other and from other patches'. Its top has tetrahedra that share an edge, which may be unusually reactive.", "slab's_band_edges_from_the_vacuum_eV": {"r²SCAN+rVV10": {"highest_filled": -4.53, "lowest_empty": -0.76}, "HSE06-D3(BJ)": {"highest_filled": -5.15, "lowest_empty": -0.75}}}}, "precursor_on_the_clean_surfaces": {"TiN(100)": {"cell": "1.16 nm², 104 atoms before the gas, 3×3 k-points and 510 eV", "doubts": ["Some of these results are doubtful; see the notes after them."], "whole_molecule": {"held_by": "no bond or hydrogen bond, going by distances", "shortest_distances_Å": {"its C to the face's Ti": 2.78}, "bader_charge_of_the_bound_molecule_e": -0.08, "binding_energy_eV": {"rev-vdW-DF2": -0.86, "optB88-vdW": -1.1}, "vibrations": "calculated", "desorption": {"log10_prefactor_per_second_at_250_C": 17.9, "log10_rate_constant_per_second": {"r²SCAN+rVV10": [5.9, 8.2, 9.8], "rev-vdW-DF2": [8.6, 10.4, 11.6], "optB88-vdW": [5.8, 8.2, 9.7], "spread": [2.2, 1.9]}}}, "fastest_reaction_by_r²SCAN+rVV10_at_250_C": {"equation": "Ru(EtCp)₂ → C₁₄H₁₇Ru* + H*, by C–H scission, on the face's metal atoms", "doubts": ["Some of these results are doubtful; see the notes after them."], "sort": "scission of one of its C–H bonds on the face's metal atoms", "lengths_at_its_top_Å": {"C–H, parting": 2.07}, "bader_charge_of_the_gas's_atoms_at_its_end_e": -1.14, "reaction_energy_eV": {"r²SCAN+rVV10": -0.68, "rev-vdW-DF2": -0.2, "optB88-vdW": -0.58, "spread": "0.48 eV (71%)"}, "vibrations": "calculated", "log10_prefactor_per_second_at_250_C": 13.2, "notes_on_the_results": {"doubts": ["By r²SCAN+rVV10 at 250 °C its H could return within a second, so its rate holds only if that H is carried off.", "On its path the molecule comes near its periodic image, so the values include that contact.", "Its reaction energy is that of a lower form of the product, to which no way was calculated."]}}, "other_reactions": [{"equation": "Ru(EtCp)₂ → C₁₄H₁₇Ru* + H*, by C–H scission, with the H going to the face's N", "doubts": ["Some of these results are doubtful; see the notes after them."], "r²SCAN+rVV10": {"reaction_energy_eV": -0.38}, "notes_on_the_results": {"doubts": ["At 250 °C its product mostly falls back.", "On its path the molecule comes near its periodic image, so the values include that contact."]}}, {"equation": "Ru(EtCp)₂ → Ru(EtCp)* + EtCp*", "r²SCAN+rVV10": {"reaction_energy_eV": -1.98}}], "notes_on_the_results": {"doubts": ["The program warned of the electronic state or energy of the bound molecule (density in vacuum)."]}}, "Si₃N₄": {"cell": "1.16 nm², 105 atoms before the gas, 1×1 k-points and 510 eV", "doubts": ["Some of these results are doubtful; see the notes after them."], "whole_molecule": {"held_by": "no bond or hydrogen bond, going by distances", "shortest_distances_Å": {"its H to the face's Si": 2.65}, "bader_charge_of_the_bound_molecule_e": -0.01, "binding_energy_eV": {"r²SCAN+rVV10": -0.91, "rev-vdW-DF2": -0.8, "optB88-vdW": -1.08, "HSE06-D3(BJ)": -1.05, "ωB97M-V": -1.04, "spread": "0.28 eV (31%)"}, "vibrations": "calculated", "desorption": {"log10_prefactor_per_second_at_250_C": 17.6, "log10_rate_constant_per_second": {"r²SCAN+rVV10": [8.0, 9.8, 11.0], "rev-vdW-DF2": [9.3, 10.9, 12.0], "optB88-vdW": [6.0, 8.2, 9.7], "HSE06-D3(BJ)": [6.3, 8.5, 9.9], "ωB97M-V": [6.5, 8.6, 10.0], "spread": [2.7, 2.3]}}}, "fastest_reaction_by_r²SCAN+rVV10_at_250_C": {"equation": "N–H* + Ru(EtCp)₂ → N–Ru(EtCp)* + EtCpH", "doubts": ["Some of these results are doubtful; see the notes after them."], "sort": "exchange of its EtCp with the face's N–H", "lengths_at_its_top_Å": {"N–H, parting": 1.43, "H–C, forming": 1.29, "Ru–N, forming": 2.11}, "reaction_energy_with_the_by_product_in_the_gas_eV": {"r²SCAN+rVV10": 1.74, "rev-vdW-DF2": 1.67, "optB88-vdW": 1.47, "HSE06-D3(BJ)": 1.69, "ωB97M-V": 1.82, "spread": "0.35 eV (20%)"}, "desorption_barrier_of_the_by_product_eV": {"r²SCAN+rVV10": 0.66, "rev-vdW-DF2": 0.56, "optB88-vdW": 0.74, "HSE06-D3(BJ)": 0.54, "ωB97M-V": 0.48, "spread": "0.26 eV (39%)"}, "vibrations": "calculated", "log10_prefactor_per_second_at_250_C": 12.3, "notes_on_the_results": {"doubts": ["A stretch of its way has no located saddle, and a higher one may lie there.", "A path with a saddle 0.18 eV lower was passed over, for its poorer product or its other stages."]}}, "notes_on_the_results": {"doubts": ["The bound molecule comes within 2.7 Å of its periodic image, so its energy includes that contact."]}}}, "inhibitor_on_the_clean_surfaces": {"TiN(100)": {"cell": "1.16 nm², 104 atoms before the gas, 3×3 k-points and 510 eV", "doubts": ["Some of these results are doubtful; see the notes after them."], "whole_molecule": {"held_by": "1 bond between its N and the face's Ti", "shortest_distances_Å": {"its N to the face's Ti": 2.24}, "bader_charge_of_the_bound_molecule_e": -0.01, "binding_energy_eV": {"r²SCAN+rVV10": -1.14, "rev-vdW-DF2": -1.03, "optB88-vdW": -1.11, "spread": "0.11 eV (10%)"}, "vibrations": "calculated", "desorption": {"log10_prefactor_per_second_at_250_C": 16.7, "log10_rate_constant_per_second": {"r²SCAN+rVV10": [4.5, 6.9, 8.4], "rev-vdW-DF2": [5.8, 7.9, 9.3], "optB88-vdW": [4.8, 7.1, 8.6], "spread": [1.3, 1.0, 0.9]}}}, "fastest_reaction_by_r²SCAN+rVV10_at_250_C": {"equation": "imidazole → N₂C₃H₃* + H*, by N–H scission, with the H going to the face's N", "doubts": ["Some of these results are doubtful; see the notes after them."], "sort": "scission of its N–H bond at the face's N", "lengths_at_its_top_Å": {"N–H, parting": 1.31, "H–N, forming": 1.29}, "bader_charge_of_the_gas's_atoms_at_its_end_e": -0.36, "vibrations": "calculated and estimated", "log10_prefactor_per_second_at_250_C": 12.5, "notes_on_the_results": {"doubts": ["By r²SCAN+rVV10 at 250 °C its H could return within a second, so its rate holds only if that H is carried off."]}}, "other_reactions": [{"equation": "imidazole → C₃H₃N₂* + H*, by C–H scission, on the face's metal atoms"}, {"equation": "imidazole → C₃H₃N₂* + H*, by C–H scission, with the H going to the face's N", "notes_on_the_results": {"doubts": ["At 250 °C its product mostly falls back."]}}], "notes_on_the_results": {"doubts": ["The program warned of the electronic state or energy of the bound molecule (density in vacuum)."]}}, "Si₃N₄": {"cell": "1.16 nm², 105 atoms before the gas, 1×1 k-points and 510 eV", "whole_molecule": {"held_by": "1 hydrogen bond between its H and the face's N and 3 hydrogen bonds between its N and the face's H", "shortest_distances_Å": {"its H to the face's N": 2.04, "its N to the face's H": 2.25}, "bader_charge_of_the_bound_molecule_e": -0.02, "binding_energy_eV": {"r²SCAN+rVV10": -0.96, "rev-vdW-DF2": -0.9, "optB88-vdW": -1.0, "HSE06-D3(BJ)": -1.03, "ωB97M-V": -0.96, "spread": "0.13 eV (14%)"}, "vibrations": "calculated", "desorption": {"log10_prefactor_per_second_at_250_C": 17.1, "log10_rate_constant_per_second": {"r²SCAN+rVV10": [7.0, 9.0, 10.3], "rev-vdW-DF2": [7.8, 9.6, 10.8], "optB88-vdW": [6.6, 8.7, 10.0], "HSE06-D3(BJ)": [6.2, 8.3, 9.7], "ωB97M-V": [7.1, 9.1, 10.3], "spread": [1.6, 1.3, 1.1]}}}, "fastest_reaction_by_r²SCAN+rVV10_at_250_C": {"equation": "imidazole → N₂C₃H₃* + H*, by N–H scission, opening one of the face's Si–N bonds", "doubts": ["Some of these results are doubtful; see the notes after them."], "sort": "scission of its N–H bond", "lengths_at_its_top_Å": {"N–H, parting": 1.47, "N–Si, parting": 1.84, "H–N, forming": 1.19, "N–Si, forming": 3.14}, "bader_charge_of_the_gas's_atoms_at_its_end_e": -0.48, "vibrations": "calculated", "log10_prefactor_per_second_at_250_C": 12.5, "notes_on_the_results": {"doubts": ["By r²SCAN+rVV10 at 250 °C its product mostly falls back, so its rate rests on the assumed further step, and would be higher if that is quicker.", "Its reaction energy is that of a lower form of the product, to which no way was calculated."]}}, "other_reactions": [{"equation": "NH₂* + imidazole → N₂C₃H₃* + NH₃", "r²SCAN+rVV10": {"reaction_energy_with_the_by_product_in_the_gas_eV": -0.41}}]}}, "inhibitor_layers": {"TiN(100)": {"form": "a layer of C₃H₃N₂ from imidazole, held by N–Ti bonds (imidazole → C₃H₃N₂* + ½ H₂)", "molecules_in_the_cell": 7, "height_Å": 3.8, "bonds_to_the_face": {"N–Ti": {"for_each_molecule": 1.3, "mean_Å": 2.26}, "C–Ti": {"for_each_molecule": 0.3, "mean_Å": 2.59}}, "share_of_the_face_hidden_from_above": 0.88, "widest_opening_from_above_Å": 1.6, "widest_opening_with_one_missing_Å": 4.9, "energy_of_adding_the_first_eV": {"r²SCAN+rVV10": -1.32, "rev-vdW-DF2": -1.05, "optB88-vdW": -1.2, "spread": "0.27 eV (20%)"}}, "Si₃N₄": {"form": "a layer of C₃H₃N₂ and H from imidazole, held by N–Si bonds, in which each molecule has opened one of the face's own bonds (imidazole → C₃H₃N₂* + H*)", "doubts": ["Some of these results are doubtful; see the notes after them."], "molecules_in_the_cell": 2, "molecules_per_nm2": 1.7, "height_Å": 3.6, "bonds_to_the_face": {"N–Si": {"for_each_molecule": 1.0, "mean_Å": 1.77}}, "share_of_the_face_hidden_from_above": 0.4, "widest_opening_from_above_Å": 6.1, "widest_opening_with_one_missing_Å": 8.6, "face's_protons_left_in_the_cell": {"N–H": 17}, "energy_of_adding_the_first_eV": {"r²SCAN+rVV10": -1.41, "rev-vdW-DF2": -1.15, "optB88-vdW": -1.32, "HSE06-D3(BJ)": -1.42, "ωB97M-V": -1.43, "spread": "0.28 eV (20%)"}, "notes_on_the_results": {"doubts": ["By r²SCAN+rVV10 this form wouldn't be taken up in 100 s at 100 Pa and then stay for a second, between 100 and 300 °C, so the layer may not form.", "The layer that we call full hides 40% of the face, not counting the face's own groups, and has an opening 6.1 Å wide. One more molecule can be added, and only our criterion on its energy stops the layer there."]}}}, "precursor_on_a_full_layer": {"TiN(100)": {"not_searched": ["The clean face's reaction Ru(EtCp)₂ → Ru(EtCp)* + EtCp* wasn't searched here.", "The clean face's reaction Ru(EtCp)₂ → C₁₄H₁₇Ru* + H*, by C–H scission, with the H going to the face's N wasn't searched here.", "The products of scission of one of its C–H bonds on the face's metal atoms didn't keep their bonds as DFT relaxed them."], "whole_molecule": {"held_by": "no bond or hydrogen bond, going by distances", "shortest_distances_Å": {"its H to an inhibitor's C": 2.52}, "height_of_its_Ru_above_the_undisturbed_layer's_highest_heavy_atom_Å": 2.1, "bader_charge_of_the_bound_molecule_e": 0.19, "binding_energy_eV": {"r²SCAN+rVV10": -0.9, "rev-vdW-DF2": -0.82, "optB88-vdW": -1.13, "spread": "0.31 eV (34%)"}, "vibrations": "estimated", "desorption": {"log10_prefactor_per_second_at_250_C": 18.2, "log10_rate_constant_per_second": {"r²SCAN+rVV10": [8.9, 10.7, 11.9], "rev-vdW-DF2": [9.8, 11.4, 12.5], "optB88-vdW": [6.1, 8.4, 10.0], "spread": [3.7, 3.0]}}}}, "Si₃N₄": "It wasn't calculated, since this layer isn't shown to stay at any of these temperatures, by any of the methods."}, "precursor_on_a_layer_with_one_molecule_missing": {"TiN(100)": {"doubts": ["Some of these results are doubtful; see the notes after them."], "not_searched": ["The clean face's reaction Ru(EtCp)₂ → Ru(EtCp)* + EtCp* wasn't searched here.", "The clean face's reaction Ru(EtCp)₂ → C₁₄H₁₇Ru* + H*, by C–H scission, with the H going to the face's N wasn't searched here.", "The products of scission of one of its C–H bonds on the face's metal atoms didn't keep their bonds as DFT relaxed them."], "whole_molecule": {"held_by": "bonding of its C to the face's Ti", "shortest_distances_Å": {"its C to the face's Ti": 2.62}, "height_of_its_Ru_above_the_undisturbed_layer's_highest_heavy_atom_Å": 0.4, "bader_charge_of_the_bound_molecule_e": 0.1, "binding_energy_eV": {"r²SCAN+rVV10": -1.4, "rev-vdW-DF2": -1.19, "optB88-vdW": -1.6, "spread": "0.41 eV (29%)"}, "vibrations": "estimated", "desorption": {"log10_prefactor_per_second_at_250_C": 18.8, "log10_rate_constant_per_second": {"r²SCAN+rVV10": [2.9, 5.9, 8.0], "rev-vdW-DF2": [5.5, 8.0, 9.7], "optB88-vdW": [0.5, 4.0, 6.4], "spread": [5.0, 4.0]}}}, "notes_on_the_results": {"doubts": ["The search moved inhibitors by up to 3.2 Å across the face, and the energies include that. No barrier to those moves was calculated, so the layer may block more than this shows."]}}, "Si₃N₄": "It wasn't calculated, since this layer isn't shown to stay at any of these temperatures, by any of the methods."}, "comparison": {"about": "These are calculated steps on ideal slabs, and no forecast of whether or where a film grows, even where the methods agree. A rule that we built on such steps called 22 of 50 published cases of selective deposition rightly (44%), where always saying “no selectivity” gets 25. What follows comes from the same states as the rates above. The precursor's uptake is how often an empty site gains it for at least a second. Where the bound molecule stays that long, every collision is assumed to count, less any that a calculated saddle before that state turns back. Otherwise it's the collisions times the chance of its likeliest reaction that leaves its central atom there. It has a range where a product can fall back or carry that atom off, or where the whole molecule, if it ignored its neighbours, would fill most sites but leaves within a second, as the further step that uses that state up takes a second or no time. Where r²SCAN+rVV10 has a by-product leave within that second, its calculated exit is the further step, and gives no range. By our own criterion the inhibitor stays where a lone molecule takes the layer's form within 100 s at 100 Pa, and then can't return to the gas within a second. A form that loses an H to a metal, or an acidic one to a bare metallic nitride's N or a metal's adsorbed O (whose hop to the metal is assumed), stays instead unless it's over 0.2 eV uphill in free energy, with that H adsorbed or gone as H₂ at 0.1 Pa, and always where we lack the H's energy. The layer is then taken to be complete, unless heat removes one of its molecules, or takes one over the top of a scission on a metal (other than a β hydrogen's), within a second, which may only thin it, and the precursor then has no rate. Nor has it where a form that wouldn't last crosses such a top, or loses one of two fragments other than H, sooner than it returns to the gas. Otherwise, where no form stays the surface is taken to be clean, though a few molecules may still break there, and where only another form does, whose layer wasn't calculated, the precursor has no rate. A layer is full by our own cut-off on what a further molecule gains, and a missing molecule's site is as it was before the inhibitor came. Further bonds, cross-links and reactions of a molecule's leftover ligands are left out, and only a few sorts of loss were searched. A form that has given off a by-product is assumed not to return, though on a hydroxylated oxide it might, by taking a neighbouring OH's proton.", "the_inhibitor's_fate": {"TiN(100)": {"note": "These leave out its decomposition, which has no calculated rate.", "r²SCAN+rVV10": ["stays unless it decomposes", "stays unless it decomposes", "stays unless it decomposes"], "rev-vdW-DF2": ["stays unless it decomposes", "stays unless it decomposes", "stays unless it decomposes"], "optB88-vdW": ["stays unless it decomposes", "stays unless it decomposes", "stays unless it decomposes"]}, "Si₃N₄": {"r²SCAN+rVV10": ["has no known fate (its layer's energies and a lone molecule's disagree)", "has no known fate (its layer's energies and a lone molecule's disagree)", "doesn't stay"], "rev-vdW-DF2": ["has no known fate (its layer's energies and a lone molecule's disagree)", "doesn't stay by the paths that were found", "doesn't stay"], "optB88-vdW": ["has no known fate (its layer's energies and a lone molecule's disagree)", "doesn't stay by the paths that were found", "doesn't stay"], "HSE06-D3(BJ)": ["has no known fate (its layer's energies and a lone molecule's disagree)", "has no known fate (its layer's energies and a lone molecule's disagree)", "doesn't stay"], "ωB97M-V": ["has no known fate (its layer's energies and a lone molecule's disagree)", "has no known fate (its layer's energies and a lone molecule's disagree)", "doesn't stay"]}}, "log10_of_the_precursor's_uptake_on_TiN(100)_over_that_on_Si₃N₄": {"without the inhibitor": {"r²SCAN+rVV10": ["16.6 to 21.8", "13.5 to 17.7", "11.4 to 15.0"], "rev-vdW-DF2": ["14.8 to 18.7", "12.1 to 15.2", "10.2 to 12.9"], "optB88-vdW": ["14.2 to 17.1", "11.6 to 13.9", "9.8 to 11.8"], "spread": [4.7, 3.8, 3.2]}}, "at_250_C": {"the inhibitor": "By r²SCAN+rVV10, on TiN(100) the inhibitor stays unless it decomposes, and on Si₃N₄ it has no known fate (its layer's energies and a lone molecule's disagree). On TiN(100) the layer's form lasts only if the H that it loses is carried off. On TiN(100) no rate is given for the layer's loss by heat or H₂. By rev-vdW-DF2 and optB88-vdW, on Si₃N₄ it doesn't stay by the paths that were found.", "without the inhibitor": "By r²SCAN+rVV10, on TiN(100) the precursor is taken up by reacting (Ru(EtCp)₂ → C₁₄H₁₇Ru* + H*, by C–H scission, on the face's metal atoms), at about 10^-3 s⁻¹, or at about 10^1 s⁻¹ if the product of another path (Ru(EtCp)₂ → C₁₄H₁₇Ru* + H*, by C–H scission, with the H going to the face's N), which can fall back, is used up at once. On TiN(100) that holds only if the H that it loses doesn't return. On Si₃N₄ the precursor is taken up by reacting (N–H* + Ru(EtCp)₂ → N–Ru(EtCp)* + EtCpH), at under 10^-10 s⁻¹. On Si₃N₄ part of that reaction's way has no calculated top, so the rate may be too high. On Si₃N₄ that reaction may have an easier way than the one that is given, so the rate may be too low. Its calculated uptake is at least tenfold faster on TiN(100) by all 3 methods."}}, "run_times": {"about": "Measured hours of all the calculations that this pair draws on, most of which other records share. A card is a GPU.", "programs": ["dft", "dft", "PET-MAD-S 1.6.0", "simple-dftd3 1.7"], "r²SCAN+rVV10": {"core_hours": 1480.35, "card_hours": 0.33}, "rev-vdW-DF2": {"core_hours": 128.05}, "optB88-vdW": {"core_hours": 123.24}, "HSE06-D3(BJ)": {"core_hours": 31.45, "card_hours": 0.04}, "ωB97M-V": {"core_hours": 67.66, "card_hours": 0.07}, "searches, and other runs": {"core_hours": 607.9, "card_hours": 0.24}}}